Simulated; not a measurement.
{"material": "amorphous SiO₂/largely crystalline HfO₂ with an oxide layer of 75% Ba and 25% Eu", "family": "dipole layers between amorphous silica and largely crystalline hafnia", "design": {"dopant": "Eu", "codopant": "Ba", "share": 75}, "added_cations_1e14_per_cm2": {"Ba": 5.44, "Eu": 1.81}, "method": "Learned potentials made this structure. NEP89 quenched the two films, and PET-MAD relaxed them, and then, with every mass set to 25 u, melted the middle of the stack at 5000 K, held it at 3200 K for 4.5 ps, cooled it to 1400 K in 9 ps and then to 100 K, and relaxed it. r²SCAN in VASP at 420 eV (PAW, Γ point, dipole correction) then relaxed it for up to 12 steps, towards 0.12 eV/Å. Atoms tagged 0 stayed where the potentials put them, and those tagged 2 moved as one body. A threshold shift is the vacuum step of a blank, which is the same stack with a layer of HfO₂, less this stack's. The learned potential is poor for open 4f shells, so it melted Y in place of Eu, and only the DFT relaxation tells the two apart. There Eu is trivalent, with its 4f electrons held in the core, so their levels are left out of the gap. Our DFT code has no PAW file of Eu, Gd or Yb with 4f in the core, so VASP calculated these cells. The undoped ones are our DFT code's.", "check_against_measurements": "This method missed its check: for six elements, differences between mean shifts were 0.32 V off, where 0.25 was allowed and predicting no change gives 0.44. That supports a large change's direction, and not its size. The other quantities are unchecked. No measured shift was compared for Ba. No measured shift was compared for Eu.", "limits": "There is no silicon channel, gate metal or fixed charge, and the layer was put at the interface by hand. The potentials have no explicit long-range electrostatics. PET-MAD's energies favour large dipoles more than r²SCAN's do, so it probably exaggerates differences between layers. The slab's free faces can set its gap. The melt's height is fixed by an assumed volume for each oxide, which the added thickness mostly repeats.", "note": "This is one small glass. Its step scatters from glass to glass by 0.6 to 1.2 V, depending on the layer, so only the mean of many is a prediction. A state's shares are of its weight inside VASP's PAW spheres, and another division would give other shares.", "zero_of_the_shifts": "The blank only adds HfO₂ to HfO₂, which should shift nothing, yet its vacuum step lies 0.26 ± 0.05 V from that of the stack with no layer, for an unknown cause. So the zero of these shifts is unsure by about that much, and those from the blank were mostly more negative than the measured ones.", "threshold_shift_of_all_cells_V": {"mean": -1.198, "standard_error": 0.086, "cells": 127, "mean_from_the_stack_with_no_layer": -0.934}, "r2SCAN": {"vacuum_step_hafnia_less_silica_eV": -1.865, "slab_gap_eV": 3.458, "highest_filled_state_shares": {"O": 0.98, "Si": 0.02, "Hf": 0.0, "Ba": 0.0, "Eu": 0.0}, "lowest_empty_state_shares": {"O": 0.15, "Si": 0.0, "Hf": 0.85, "Ba": 0.0, "Eu": 0.0}, "threshold_shift_V": 0.24, "largest_force_left_eV_per_angstrom": 0.175, "dopants": {"Ba": {"effective_coordination_number": 5.51, "oxygen_bond_angstrom": 2.719, "share_of_its_oxygens_on_Si": 0.83, "share_of_its_oxygens_on_Hf": 0.25}, "Eu": {"effective_coordination_number": 4.48, "oxygen_bond_angstrom": 2.264, "share_of_its_oxygens_on_Si": 0.5, "share_of_its_oxygens_on_Hf": 0.5}}, "Si_O_Si_bridges": 39, "oxygens_on_one_Si": 18, "O_O_bonds": 0}, "structure_from_the_learned_potentials": {"cell_angstrom": [10.5, 10.5, 30.0], "elements": "O Si O O O O O O O O O O O Si Si Si O O Si Si O O O O Si Si O Si Si O Si O Si O O O O Si O Si Si O O O Si O O O O O Si O O O O O O O Si O Si O Si O O Si Si Si Si O O O O Hf O O O Hf O O O Hf O O Hf O O Hf Hf O O Hf O O O O Hf O O O O Hf Hf O Hf O Hf Hf O Hf O O O Hf O O Hf O O Hf O O O Hf Hf O Hf O O O O Hf Hf O O Hf O O O O O Hf O O Ba Eu Ba O O O O Ba O O O O Ba O Ba Eu Ba", "tags": "10011000111011110011001000001110011011000111110101101001111000011100110012112122211122112221111112212122222121121222112122112111221221122111222111111111111111111", "positions_angstrom": [[0.559, 8.629, 17.212], [8.002, 7.991, 6.235], [7.133, 3.147, 7.606], [8.057, 6.335, 9.538], [1.044, 4.665, 10.401], [8.863, 3.274, 5.698], [6.727, 7.056, 5.848], [1.797, 2.548, 8.684], [0.503, 10.078, 13.4], [3.619, 6.336, 11.429], [10.082, 7.56, 13.43], [3.029, 1.208, 6.77], [3.877, 1.92, 16.054], [4.053, 3.507, 16.099], [7.049, 4.41, 15.225], [3.625, 7.887, 11.952], [7.755, 9.486, 5.573], [6.931, 1.698, 5.349], [4.452, 4.926, 11.307], [3.44, 0.608, 15.162], [6.109, 5.636, 7.981], [7.339, 0.576, 7.709], [10.114, 2.245, 11.002], [2.779, 5.827, 8.586], [5.842, 5.8, 6.394], [6.678, 1.872, 8.476], [9.803, 2.257, 8.153], [6.895, 0.259, 6.15], [5.044, 9.124, 9.588], [7.094, 5.972, 14.764], [0.892, 8.487, 13.502], [10.271, 7.116, 8.366], [10.006, 3.238, 6.835], [2.07, 8.179, 12.395], [4.718, 4.134, 12.64], [5.298, 10.439, 6.152], [5.914, 5.302, 10.615], [7.968, 10.046, 10.497], [10.113, 4.796, 7.281], [2.876, 5.554, 6.986], [8.895, 7.682, 9.024], [7.563, 2.177, 9.836], [7.791, 0.015, 11.996], [0.836, 2.693, 14.089], [1.944, 8.922, 16.36], [7.753, 4.323, 16.714], [8.03, 8.326, 7.819], [3.638, 3.946, 10.245], [1.516, 6.285, 6.402], [7.194, 1.425, 17.044], [1.14, 3.822, 15.255], [4.183, 9.732, 8.318], [6.372, 10.033, 9.932], [0.881, 2.665, 6.186], [4.234, 6.1, 6.263], [8.666, 8.53, 10.395], [4.709, 10.136, 15.38], [3.964, 9.016, 10.794], [2.246, 4.297, 9.467], [3.01, 3.944, 6.793], [10.464, 6.344, 6.942], [6.355, 4.455, 5.578], [4.367, 0.51, 7.356], [7.706, 3.331, 14.212], [9.136, 0.247, 9.618], [6.431, 6.229, 9.415], [2.219, 2.569, 7.105], [7.271, 3.165, 5.993], [9.281, 1.863, 9.674], [5.663, 7.651, 9.423], [9.401, 7.14, 5.936], [5.075, 1.674, 8.258], [5.544, 9.772, 18.64], [9.151, 10.029, 24.223], [2.192, 7.089, 19.04], [0.666, 3.235, 16.749], [5.65, 8.566, 22.83], [0.547, 8.313, 19.221], [2.15, 0.788, 22.643], [2.151, 3.314, 22.832], [7.401, 0.823, 24.599], [7.19, 8.408, 19.029], [4.007, 9.971, 20.636], [3.312, 8.362, 17.059], [7.4, 7.447, 23.12], [3.899, 6.073, 24.591], [5.557, 7.164, 18.95], [3.708, 3.13, 19.328], [2.151, 10.031, 24.225], [3.902, 8.881, 24.651], [9.149, 0.783, 22.64], [5.703, 0.657, 20.414], [7.437, 1.924, 20.989], [7.481, 10.213, 14.86], [3.79, 1.923, 21.034], [7.363, 7.24, 20.975], [8.982, 5.902, 20.438], [3.901, 0.823, 24.595], [2.151, 8.564, 22.832], [3.193, 0.996, 13.614], [5.651, 6.04, 22.638], [2.32, 5.876, 20.573], [3.9, 2.198, 23.124], [9.15, 3.309, 22.835], [5.651, 4.782, 24.22], [7.398, 3.633, 24.65], [3.899, 7.449, 23.122], [0.477, 3.004, 18.735], [7.4, 8.881, 24.647], [3.863, 8.542, 19.096], [5.503, 2.168, 19.132], [0.402, 3.63, 24.65], [7.21, 4.82, 20.049], [5.652, 10.032, 24.223], [9.152, 8.56, 22.832], [0.398, 6.071, 24.6], [9.15, 0.808, 20.546], [4.125, 4.709, 20.533], [9.154, 6.033, 22.639], [2.148, 0.547, 20.527], [2.145, 6.037, 22.641], [3.901, 3.632, 24.65], [0.331, 5.118, 14.842], [6.41, 10.269, 16.452], [0.4, 7.444, 23.125], [7.552, 10.012, 20.198], [5.682, 5.96, 20.567], [3.899, 7.255, 20.97], [0.401, 8.88, 24.651], [7.4, 6.074, 24.591], [2.2, 1.792, 18.916], [2.15, 4.781, 24.223], [7.399, 2.196, 23.125], [0.089, 9.841, 20.462], [1.705, 8.128, 14.942], [0.401, 2.195, 23.124], [5.65, 3.315, 22.829], [4.082, 4.062, 17.608], [9.363, 1.754, 18.765], [0.403, 6.864, 20.903], [5.653, 0.789, 22.643], [9.151, 4.78, 24.224], [0.398, 0.821, 24.595], [2.764, 4.192, 15.348], [7.45, 8.295, 13.218], [1.285, 1.318, 12.508], [5.971, 1.914, 12.829], [2.128, 9.618, 19.101], [1.853, 4.234, 19.597], [4.733, 8.005, 13.099], [7.48, 8.649, 17.133], [9.341, 6.668, 16.119], [2.119, 10.494, 15.944], [9.105, 7.399, 19.025], [9.68, 4.47, 19.269], [5.411, 4.023, 15.395], [9.989, 4.937, 12.246], [0.433, 1.945, 20.941], [4.27, 6.614, 15.065], [7.494, 3.082, 18.467], [9.248, 1.408, 15.328]]}, "structure_after_r2SCAN": {"cell_angstrom": [10.5, 10.5, 30.0], "elements": "O Si O O O O O O O O O O O Si Si Si O O Si Si O O O O Si Si O Si Si O Si O Si O O O O Si O Si Si O O O Si O O O O O Si O O O O O O O Si O Si O Si O O Si Si Si Si O O O O Hf O O O Hf O O O Hf O O Hf O O Hf Hf O O Hf O O O O Hf O O O O Hf Hf O Hf O Hf Hf O Hf O O O Hf O O Hf O O Hf O O O Hf Hf O Hf O O O O Hf Hf O O Hf O O O O O Hf O O Ba Eu Ba O O O O Ba O O O O Ba O Ba Eu Ba", "tags": "10011000111011110011001000001110011011000111110101101001111000011100110012112122211122112221111112212122222121121222112122112111221221122111222111111111111111111", "positions_angstrom": [[0.462, 8.005, 16.933], [8.002, 7.991, 6.235], [7.133, 3.147, 7.606], [8.059, 6.33, 9.538], [1.1, 4.615, 10.407], [8.863, 3.274, 5.698], [6.727, 7.056, 5.848], [1.797, 2.548, 8.684], [0.29, 9.735, 13.235], [3.554, 6.355, 11.08], [9.964, 7.167, 13.057], [3.029, 1.208, 6.77], [3.73, 1.386, 15.98], [3.955, 2.967, 15.918], [6.873, 3.951, 14.909], [3.497, 7.822, 11.785], [7.755, 9.486, 5.573], [6.931, 1.698, 5.349], [4.386, 4.966, 11.166], [3.401, 0.098, 15.018], [6.109, 5.636, 7.981], [7.339, 0.576, 7.709], [10.122, 2.158, 10.96], [2.779, 5.827, 8.586], [5.842, 5.8, 6.394], [6.678, 1.872, 8.476], [9.803, 2.257, 8.153], [6.895, 0.259, 6.15], [5.041, 9.136, 9.59], [6.841, 5.524, 14.478], [0.722, 8.149, 13.217], [10.271, 7.116, 8.366], [10.006, 3.238, 6.835], [1.918, 8.097, 12.084], [4.493, 4.289, 12.584], [5.298, 10.439, 6.152], [5.921, 5.306, 10.619], [7.954, 10.035, 10.549], [10.113, 4.796, 7.281], [2.876, 5.554, 6.986], [8.895, 7.682, 9.024], [7.557, 2.17, 9.837], [7.778, -0.03, 12.061], [0.723, 2.26, 13.871], [1.829, 8.345, 16.071], [7.59, 3.803, 16.367], [8.03, 8.326, 7.819], [3.71, 3.888, 10.113], [1.516, 6.285, 6.402], [7.12, 0.757, 16.522], [1.0, 3.3, 15.12], [4.183, 9.732, 8.318], [6.347, 10.064, 9.981], [0.881, 2.665, 6.186], [4.234, 6.1, 6.263], [8.637, 8.525, 10.391], [4.673, 9.641, 15.217], [3.939, 9.06, 10.775], [2.262, 4.262, 9.432], [3.01, 3.944, 6.793], [10.464, 6.344, 6.942], [6.355, 4.455, 5.578], [4.367, 0.51, 7.356], [7.502, 2.975, 13.775], [9.098, 0.219, 9.618], [6.44, 6.229, 9.404], [2.219, 2.569, 7.105], [7.271, 3.165, 5.993], [9.269, 1.83, 9.646], [5.698, 7.669, 9.463], [9.401, 7.14, 5.936], [5.075, 1.674, 8.258], [5.432, 9.017, 18.341], [9.006, 9.195, 23.89], [2.058, 6.308, 18.704], [0.531, 2.591, 16.536], [5.505, 7.732, 22.496], [0.404, 7.529, 18.904], [2.005, -0.046, 22.31], [2.006, 2.48, 22.498], [7.256, -0.011, 24.266], [7.05, 7.638, 18.819], [3.887, 9.198, 20.308], [3.174, 7.717, 16.756], [7.254, 6.613, 22.786], [3.754, 5.239, 24.258], [5.406, 6.419, 18.655], [3.585, 2.35, 19.0], [2.006, 9.197, 23.891], [3.757, 8.047, 24.318], [9.004, -0.051, 22.307], [5.564, -0.108, 20.084], [7.282, 1.139, 20.689], [7.485, 9.162, 14.67], [3.659, 1.142, 20.703], [7.206, 6.441, 20.679], [8.845, 5.12, 20.119], [3.756, -0.011, 24.261], [2.006, 7.73, 22.499], [3.189, 0.6, 13.484], [5.506, 5.206, 22.305], [2.184, 5.094, 20.229], [3.755, 1.364, 22.791], [9.005, 2.475, 22.502], [5.506, 3.948, 23.887], [7.252, 2.799, 24.316], [3.754, 6.615, 22.788], [0.337, 2.213, 18.464], [7.254, 8.047, 24.313], [3.736, 7.78, 18.777], [5.365, 1.375, 18.783], [0.257, 2.796, 24.316], [7.068, 4.086, 19.7], [5.506, 9.198, 23.89], [9.007, 7.726, 22.498], [0.253, 5.237, 24.266], [8.994, 0.028, 20.22], [3.981, 3.911, 20.231], [9.009, 5.199, 22.305], [2.018, -0.222, 20.209], [2.0, 5.203, 22.308], [3.756, 2.798, 24.316], [0.231, 4.641, 14.773], [6.393, 9.519, 16.197], [0.255, 6.61, 22.792], [7.393, 9.244, 19.949], [5.521, 5.164, 20.232], [3.75, 6.459, 20.655], [0.256, 8.046, 24.318], [7.255, 5.24, 24.258], [2.071, 1.009, 18.613], [2.005, 3.947, 23.889], [7.254, 1.362, 22.792], [-0.112, 9.055, 20.102], [1.546, 7.662, 14.602], [0.256, 1.361, 22.79], [5.505, 2.481, 22.496], [4.114, 3.494, 17.43], [9.203, 0.993, 18.473], [0.281, 6.074, 20.591], [5.508, -0.045, 22.309], [9.006, 3.946, 23.89], [0.253, -0.013, 24.262], [2.636, 3.64, 15.218], [7.19, 7.714, 12.748], [1.286, 0.905, 12.308], [5.63, 1.895, 12.448], [1.988, 8.803, 18.882], [1.739, 3.447, 19.263], [4.538, 7.762, 12.986], [7.48, 7.976, 17.004], [9.116, 6.355, 15.721], [2.07, 9.925, 15.722], [8.976, 6.61, 18.742], [9.554, 3.658, 19.042], [5.266, 3.408, 15.077], [9.938, 4.547, 12.208], [0.295, 1.14, 20.636], [4.075, 5.997, 14.675], [7.367, 2.383, 18.049], [8.882, 0.779, 14.493]]}, "run_times": ["melt and quench of 2 cells with the learned potential PET-MAD, 64 runs (161 atoms): 1,944 to 5,264 s each on 4 vCPUs (AMD EPYC, Intel Xeon).", "r²SCAN relaxation in VASP, 128 runs (161 atoms): 1,142 to 6,429 s each on 16 vCPUs (AMD EPYC, Intel Xeon).", "HSE06 single point in VASP, 4 runs (161 atoms): 1,401 to 2,580 s each on 16 vCPUs (AMD EPYC)."]}